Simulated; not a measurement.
{"formula": "AcAg(SeO4)2", "space_group": "P-1", "property": "electric field gradients and quadrupole couplings", "method": {"name": "r²SCAN", "program": "dft", "known_error": "In our tests on 74 crystals, 83 quadrupole couplings of various elements lay typically 10% from the measured ones, and within 25% four times in five, though small ones can be far off."}, "notes": ["The gradients are for atoms at rest. Vzz is the tensor's principal value of largest size. A coupling is the size of eQVzz/h, for the isotope's tabulated quadrupole moment Q (Stone, IAEA, INDC(NDS)-0833, 2021). A site's number counts its element's sites in the structure's order.", "We haven't compared a gradient at Ac with measurement, so the known error doesn't cover it.", "The values leave out spin–orbit coupling.", "The remaining notes are on the crystal's structure and ground state.", "r²SCAN puts Cu's and Ag's filled d levels too high, so such a compound's gap is typically 0.8 to 1.5 eV too narrow, and can close."], "caution": "Some of these results are doubtful; see the notes after them.", "structure": {"cell": {"a": 6.893, "b": 7.413, "c": 7.08, "alpha": 88.68, "beta": 75.32, "gamma": 86.96}, "sites": [["Ag", "2i", 0.0982, 0.1576, 0.2161], ["Ac", "2i", 0.3771, 0.6786, 0.2795], ["Se", "2i", 0.1227, 0.333, 0.6965], ["Se", "2i", 0.3868, 0.827, 0.8087], ["O", "2i", 0.0152, 0.1781, 0.5993], ["O", "2i", 0.0567, 0.5083, 0.2333], ["O", "2i", 0.2277, 0.2587, 0.8699], ["O", "2i", 0.2237, 0.8818, 1.0149], ["O", "2i", 0.2685, 0.7935, 0.6395], ["O", "2i", 0.3208, 0.4089, 0.533], ["O", "2i", 0.439, 0.0271, 0.2692], ["O", "2i", 0.5045, 0.362, 0.1258]], "relaxed_in": "r²SCAN", "starting_structure": "a guess, made by putting other elements into another crystal's structure, and relaxing or resizing it with learned potentials"}, "values": {"sites": {"Ag": {"Vzz_1e21_V_per_m2": 4.2, "asymmetry": 0.91}, "Ac": {"Vzz_1e21_V_per_m2": -7.25, "asymmetry": 0.64}, "Se1": {"Vzz_1e21_V_per_m2": 3.29, "asymmetry": 0.71}, "Se2": {"Vzz_1e21_V_per_m2": 2.67, "asymmetry": 0.59}, "O1": {"Vzz_1e21_V_per_m2": 17.1, "asymmetry": 0.11, "Vzz_axis": "towards a neighbouring Se", "isotope": "17O", "quadrupole_coupling_size_MHz": 10.6, "highest_NQR_line_MHz": 3.17}, "O2": {"Vzz_1e21_V_per_m2": 17.2, "asymmetry": 0.11, "Vzz_axis": "towards a neighbouring Se", "isotope": "17O", "quadrupole_coupling_size_MHz": 10.6, "highest_NQR_line_MHz": 3.19}, "O3": {"Vzz_1e21_V_per_m2": 17.5, "asymmetry": 0.07, "Vzz_axis": "towards a neighbouring Se", "isotope": "17O", "quadrupole_coupling_size_MHz": 10.8, "highest_NQR_line_MHz": 3.25}, "O4": {"Vzz_1e21_V_per_m2": 17.6, "asymmetry": 0.04, "Vzz_axis": "towards a neighbouring Se", "isotope": "17O", "quadrupole_coupling_size_MHz": 10.9, "highest_NQR_line_MHz": 3.27}, "O5": {"Vzz_1e21_V_per_m2": 17.1, "asymmetry": 0.21, "Vzz_axis": "towards a neighbouring Se", "isotope": "17O", "quadrupole_coupling_size_MHz": 10.6, "highest_NQR_line_MHz": 3.15}, "O6": {"Vzz_1e21_V_per_m2": 16.2, "asymmetry": 0.12, "Vzz_axis": "towards a neighbouring Se", "isotope": "17O", "quadrupole_coupling_size_MHz": 10.0, "highest_NQR_line_MHz": 3.0}, "O7": {"Vzz_1e21_V_per_m2": 17.4, "asymmetry": 0.14, "Vzz_axis": "towards a neighbouring Se", "isotope": "17O", "quadrupole_coupling_size_MHz": 10.8, "highest_NQR_line_MHz": 3.22}, "O8": {"Vzz_1e21_V_per_m2": 16.4, "asymmetry": 0.16, "Vzz_axis": "towards a neighbouring Se", "isotope": "17O", "quadrupole_coupling_size_MHz": 10.1, "highest_NQR_line_MHz": 3.03}}}, "ground_state": {"method": "r²SCAN", "program": "dft", "energy_above_hull_meV_per_atom": 0, "magnetic_order": "none"}, "notes_on_the_results": {"notes": ["By Löwdin's projections, O3's p orbital along the axis of Vzz holds 1.36 electrons, and the two across it 1.79 each on average; O4's p orbital along the axis of Vzz holds 1.36 electrons, and the two across it 1.79 each on average; O7's p orbital along the axis of Vzz holds 1.36 electrons, and the two across it 1.79 each on average. These counts move charge from anions to cations, so they compare only between sites with like neighbours, and to about 0.03 electron. In our tests such counts followed large changes of a gradient, but not always those of about 10%.", "Where the asymmetry is near 1, Vzz's sign and axis say little.", "The remaining notes are on the crystal's structure and ground state.", "The crystal's relaxation moved far from the starting structure."]}, "run_times": {"this_property": ["r²SCAN single point with electric field gradients (24 atoms, 120 k-points): 28 s on 16 vCPUs (Intel Xeon).", "r²SCAN single point (24 atoms, 120 k-points): 53 s on 16 vCPUs (Intel Xeon).", "Together these used 22 vCPU-minutes."]}}